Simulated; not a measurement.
{"formula": "YP2O7", "space_group": "Pa-3", "property": "relaxed structure and formation energy", "method": {"name": "r²SCAN", "program": "dft", "known_error": "On oxides and halides in our tests, it missed measured formation enthalpies by 0.07 eV per atom and volumes by 1% on average. Its competing phases and elements may have used any of our builds. Put on one zero, their energies agreed within 0.13 meV per atom in nine of ten, but about one magnetic run in fifty ended in another state."}, "notes": ["A learned potential took the relaxation's first steps, and DFT finished it. No distortion of lower symmetry was looked for, except any that an order of spins or orbitals brings, so the crystal may be unstable against one.", "The hull is built from a list of measured and predicted phases of these elements, in the same method. Most of those were relaxed by a learned potential and then loosely by DFT, which in a few left the potential's cell as it was.", "In our tests the cohesive energies of 22 transition metals missed by 0.4 eV per atom on average, and a compound carries its elements' errors in proportion.", "The states at the Fermi level are averaged over about 0.1 eV.", "A label such as O1 counts that element's sites, in the structure's order.", "The formation energy is relative to hcp Y (ferromagnetic in r²SCAN, unlike the real metal; the moments lower that metal by about 40 meV per Y atom), black P (measured enthalpies usually start from red P or else from white P, which lies higher) and O₂ molecules.", "Our list of phases has no other structure of this formula, so none was compared.", "r²SCAN can give a metal moments that are too large, or that the real one lacks, and can choose the wrong order."], "caution": "Some of these results are doubtful; see the notes after them.", "structure": {"cell": {"a": 8.832}, "sites": [["Y", "4a", 0, 0, 0], ["P", "8c", 0.3971, 0.3971, 0.3971], ["O", "4b", 0.5, 0.5, 0.5], ["O", "24d", 0.0579, 0.7348, 0.4269]], "relaxed_in": "r²SCAN", "before_relaxation": {"source": "a guess, made by putting other elements into another crystal's structure, and relaxing or resizing it with learned potentials", "space_group": "Pa-3", "cell": {"a": 8.85}, "sites": [["Y", "4a", 0, 0, 0], ["P", "8c", 0.3966, 0.3966, 0.3966], ["O", "4b", 0.5, 0.5, 0.5], ["O", "24d", 0.0578, 0.7352, 0.4289]]}}, "values": {"formation_energy_eV_per_atom": -2.612, "energy_above_hull_meV_per_atom": 157, "cohesive_energy_eV_per_atom": 5.69, "band_gap_eV": 0.0, "states_at_fermi_level_per_eV_per_atom": 0.56, "unenhanced_sommerfeld_coefficient_mJ_per_K2_per_mol_of_atoms": 1.33, "density_g_per_cm3": 2.53, "volume_Å3_per_atom": 17.22, "magnetic_order": "ferromagnetic", "kind_of_order_is_decided_in_this_method": false, "net_moment_μB_per_formula_unit": 1.0, "dimensions_of_bonding": 3, "is_polar": false, "nearest_neighbours_Å": {"P–O": 1.51, "Y–O": 2.23}, "neighbours": {"Y": "6 O at 2.23 Å [YO₆ octahedron]", "P": "4 O (3 at 1.51 and 1 at 1.57 Å)", "O1": "2 P at 1.57 Å (180° apart)", "O2": "1 P at 1.51 Å and 1 Y at 2.23 Å"}, "lowest_mixture_of_other_formulas": [{"formula": "YP3O9", "space_group": "P2_1/m", "share_of_atoms": 0.65, "formation_energy_eV_per_atom": -2.734, "structure_is_from": "the Materials Project"}, {"formula": "YPO4", "space_group": "I4_1/amd", "share_of_atoms": 0.3, "formation_energy_eV_per_atom": -3.301, "structure_is_from": "the Materials Project"}, {"formula": "O2", "space_group": "C2/m", "share_of_atoms": 0.05, "formation_energy_eV_per_atom": -0.028, "structure_is_from": "the Materials Project"}], "energy_above_that_mixture_meV_per_atom": 157}, "notes_on_the_results": {"notes": ["Through its 6 O, Y shares corners with 6 P. Through its 4 O, P shares corners with 3 Y and 1 P (P–O–P 180°).", "The relaxed crystal is itself among the listed phases, one built by analogy with a form of CeP₂O₇.", "The magnetic order is undecided, since a rougher run with opposed spins, which are slight within the atomic spheres, ended near or below parallel spins and wasn't followed up.", "Any gap is under 0.05 eV. Its Fermi level lies about 0.1 eV below a gap of about 6.2 eV, with 4 holes between them for every 40 atoms. The crystal's carriers and moments are those of holes in its anions' p bands. A functional without exact exchange spreads such holes too far, and so can a hybrid on the same symmetric structure. A real crystal would probably trap them, on single anions or in bonds between two, and not be a magnetic metal."]}, "run_times": {"relaxation_and_ground_state": ["The learned potential PET-MAD, first guess at the structure, which DFT may not use (40 atoms): 14 s on 4 vCPUs (Intel Xeon).", "r²SCAN single point, 12 runs: from 7 s (40 atoms, 32 k-points, spin-polarised, light settings) to 60 s (80 atoms, 16 k-points, spin-polarised, light settings) on 16 vCPUs (AMD EPYC), summing to 3.8 min.", "r²SCAN single point (40 atoms, 32 k-points, light settings): 18 s on 4 vCPUs (AMD EPYC).", "r²SCAN relaxation, 2 runs (40 atoms, 54 k-points, 5 steps): 15 s and 26 s (spin-polarised) on 16 vCPUs (AMD EPYC).", "r²SCAN single point with band energies, 2 runs (40 atoms, 128 k-points, spin-polarised): 26 s (bands at 13 k-points) and 40 s (bands at 35 k-points) on 16 vCPUs (AMD EPYC).", "Together these used 91 vCPU-minutes."]}}